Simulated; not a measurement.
{"formula": "Cu3PtO6", "space_group": "P1", "property": "relaxed structure and formation energy", "method": {"name": "r²SCAN+U (U = 3 eV on Cu)", "program": "our DFT code", "known_error": "On oxides, oxysalts and halides of mono- and divalent Cu in our tests, each left out of the fit of its elements' energies, it missed measured formation enthalpies by 0.02 eV per atom on average. Its competing phases and elements may have used any of our builds. Put on one zero, their energies agreed within 0.13 meV per atom in nine of ten, but about one magnetic run in fifty ended in another state."}, "notes": ["A learned potential took the relaxation's first steps, and DFT finished it. No distortion of lower symmetry was looked for, except any that an order of spins or orbitals brings, so the crystal may be unstable against one.", "The values with spin–orbit coupling rest on a further run, with no atom moved and the spins started along c. All the others leave it out. In our tests on six compounds, our DFT code and VASP differed by 0.01 eV per atom on average in the coupling's effect on the formation energy.", "The hull is built from a list of measured and predicted phases of these elements, in the same method. Most of those were relaxed by a learned potential and then loosely by DFT, which in a few left the potential's cell as it was.", "The energies of the metals with a U, and of O₂, F₂ and Cl₂, each have a shift that is fitted to measured formation enthalpies.", "A label such as Cu1 counts that element's sites, in the structure's order.", "The formation energy is relative to Cu's fitted energy, fcc Pt and O₂'s fitted energy.", "Our list of phases has no other structure of this formula, so none was compared.", "r²SCAN+U can choose the wrong magnetic order, or give one to a crystal that really has none.", "With a U, an order of the d orbitals can distort a crystal far more than it really does."], "caution": "Some of these results are doubtful; see the notes after them.", "values": {"formation_energy_eV_per_atom": -0.603, "energy_above_hull_meV_per_atom": 102, "band_gap_eV": 0.0, "states_at_fermi_level_per_eV_per_atom": 0.15, "unenhanced_sommerfeld_coefficient_mJ_per_K2_per_mol_of_atoms": 0.35, "density_g_per_cm3": 7.88, "volume_Å3_per_atom": 10.15, "magnetic_order": "antiferromagnetic", "kind_of_order_is_decided_in_this_method": false, "net_moment_μB_per_formula_unit": 0.0, "formation_energy_with_spin_orbit_eV_per_atom": -0.614, "band_gap_with_spin_orbit_eV": 0.0, "states_at_fermi_level_with_spin_orbit_per_eV_per_atom": 0.22, "dimensions_of_bonding": 3, "is_polar": true, "nearest_neighbours_Å": {"Cu–O": 1.91, "Pt–O": 1.98}, "neighbours": {"Cu1": "6 O at 1.91 to 2.33 Å [CuO₆ octahedron, uneven bonds, angles 77 to 104°]", "Cu2": "6 O at 1.97 to 2.02 Å [CuO₆ octahedron, angles 81 to 100°]", "Cu3": "6 O (5 at 1.91 to 2.09 and 1 at 2.39 Å) [CuO₆ octahedron, uneven bonds, angles 76 to 106°]", "Pt": "6 O (2 at 1.98, 2 at 1.99 and 2 at 2.00 Å) [PtO₆ octahedron, angles 82 to 99°]", "O1 and O4": "1 Pt at 1.99 Å and 3 Cu at 1.97 to 2.10 Å", "O2 and O3": "3 Cu (2 at 1.91 to 2.01 and 1 at 2.33 to 2.39 Å) and 1 Pt at 1.98 Å", "O5 and O6": "3 Cu at 1.95 to 2.05 Å and 1 Pt at 2.00 Å"}, "shortest_distances_of_other_pairs_Å": {"Cu–Cu": 2.75, "Cu–Pt": 2.76}, "lowest_mixture_of_other_formulas": [{"formula": "CuO", "space_group": "C2/c", "share_of_atoms": 0.6, "formation_energy_eV_per_atom": -0.813, "structure_is_from": "the Materials Project"}, {"formula": "PtO2", "space_group": "Pnnm", "share_of_atoms": 0.3, "formation_energy_eV_per_atom": -0.724, "structure_is_from": "the Materials Project"}, {"formula": "O2", "share_of_atoms": 0.1}], "energy_above_that_mixture_meV_per_atom": 102}, "structure": {"cell": {"a": 4.984, "b": 5.082, "c": 5.289, "alpha": 62.71, "beta": 89.05, "gamma": 61.84}, "sites": [["Cu", "1a", 0, 0, 0], ["Cu", "1a", 0.2034, 0.591, 0.6034], ["Cu", "1a", 0.724, 0.5553, 0.1443], ["Pt", "1a", 0.5172, 0.9666, 0.5387], ["O", "1a", 0.1286, 0.0646, 0.3224], ["O", "1a", 0.2856, 0.1154, 0.8015], ["O", "1a", 0.4279, 0.4491, 0.3285], ["O", "1a", 0.591, 0.4959, 0.8108], ["O", "1a", 0.8067, 0.7837, 0.3171], ["O", "1a", 0.9111, 0.7759, 0.8218]], "relaxed_in": "r²SCAN+U (U = 3 eV on Cu)", "before_relaxation": {"source": "a calculated one from the Alexandria database", "space_group": "R3", "cell": {"a": 5.115, "c": 13.745}, "sites": [["Cu", "3a", 0, 0, 0], ["Cu", "3a", 0, 0, 0.2019], ["Cu", "3a", 0, 0, 0.4912], ["Pt", "3a", 0, 0, 0.6908], ["O", "9b", 0.0097, 0.6999, 0.5957], ["O", "9b", 0.0279, 0.36, 0.761]]}}, "notes_on_the_results": {"notes": ["The states at the Fermi level are averaged over about 0.1 eV. Its bands overlap so little that this average may be what gives it most of them, so they and the Sommerfeld coefficient are only rough.", "The crystal's relaxation began in space group R3 with 10 atoms in the primitive cell, and didn't keep that symmetry.", "Through its 6 O, Cu1 shares a face with 1 Cu, edges with 3 Cu, and corners with 3 Cu (Cu–O–Cu 119 to 122°) and 6 Pt. Through its 6 O, Cu2 shares a face with 1 Cu, edges with 3 Pt, and corners with 9 Cu (Cu–O–Cu 119 to 137°). Through its 6 O, Cu3 shares a face with 1 Pt, edges with 3 Cu, and corners with 6 Cu (Cu–O–Cu 127 to 137°) and 3 Pt. Through its 6 O, Pt shares a face with 1 Cu, edges with 3 Cu, and corners with 9 Cu.", "The magnetic order is undecided, since the lowest states are too close to rank with confidence.", "Against the structure on which the magnetic orders were first compared, the lowest one's relaxation strains the crystal by up to 4.9% and shifts atoms by up to 0.11 Å.", "Occupations of the d shells' natural orbitals, out of 1 for each spin, with U = 3 eV on Cu: Cu2, majority 1.00 × 2, 0.99 × 3 and minority 1.00, 0.99 × 2, 0.60, 0.57; Cu1, majority 1.00, 0.99 × 3, 0.98 and minority 0.99 × 3, 0.87, 0.42; Cu3, majority 1.00, 0.99 × 3, 0.98 and minority 1.00, 0.99 × 2, 0.90, 0.41.", "The electrons with a U may settle in several states, and this is the lowest that a search found in this cell. The orbitals with a U have less symmetry than the starting structure, and the atoms were free to follow.", "Any gap is under 0.05 eV, as the valence and conduction bands touch or nearly do. They are at most 0.01 eV apart.", "With spin–orbit coupling it has no gap, as the valence and conduction bands overlap by at least 0.05 eV.", "The crystal comes out as a metal with its U, which suits insulators: a U favours moments, and an order of charges or orbitals that would open a gap can be missed."]}, "run_times": {"relaxation_and_ground_state": ["The learned potential PET-MAD, first guess at the structure, which DFT may not use (10 atoms): 13 s on 4 vCPUs (AMD EPYC).", "Our DFT code, r²SCAN+U single point, 26 runs: from 8 s (10 atoms, 320 k-points, light settings) to 47 s (10 atoms, 98 k-points, spin-polarised) on 4 vCPUs, summing to 12 min.", "Our DFT code, r²SCAN+U single point, 90 runs (spin-polarised): from 13 s (10 atoms, 324 k-points, light settings) to 2.9 min (20 atoms, 500 k-points) on 16 vCPUs, summing to 60 min.", "Our DFT code, r²SCAN+U search for the lowest filling of the orbitals, 3 runs (spin-polarised, light settings): from 46 s (20 atoms, 18 k-points) to 2.4 min (10 atoms, 3×3×3 k-mesh) on 4 vCPUs, summing to 4.9 min.", "Our DFT code, r²SCAN+U relaxation, 13 runs (spin-polarised): from 22 s (10 atoms, 432 k-points, 6 steps) to 5.7 min (20 atoms, 210 k-points, 13 steps) on 16 vCPUs, summing to 27 min.", "Our DFT code, r²SCAN+U single point, 4 runs (10 atoms, 320 k-points, spin-polarised, light settings): 22 to 48 s each on 4 vCPUs (AMD EPYC), summing to 2.4 min.", "Our DFT code, r²SCAN+U single point, 8 runs (20 atoms, 196 k-points, spin-polarised, light settings): 17 to 21 s each on 16 vCPUs (AMD EPYC), summing to 2.5 min.", "Our DFT code, r²SCAN+U single point with band energies, 4 runs (20 atoms, 500 k-points, spin-polarised): from 1.8 min (bands at 15 k-points) to 3.2 min (bands at 298 k-points) on 16 vCPUs (AMD EPYC), summing to 10 min.", "Our DFT code, r²SCAN+U single point with density of states (20 atoms, 108 k-points, 864-point k-mesh for the density of states, spin-polarised): 3.0 min on 16 vCPUs (AMD EPYC).", "Our DFT code, r²SCAN+U+SOC single point with density of states (20 atoms, 108 k-points, 864-point k-mesh for the density of states): 6.8 min on 16 vCPUs (AMD EPYC).", "Our DFT code, r²SCAN+U+SOC single point with band energies (20 atoms, 108 k-points, bands at 14 k-points): 1.9 min on 16 vCPUs (AMD EPYC).", "Together these used 31 vCPU-hours."]}}